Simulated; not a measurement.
{"material": "amorphous SiO₂/largely crystalline HfO₂ with an oxide layer of 50% Ba and 50% Ga", "family": "dipole layers between amorphous silica and largely crystalline hafnia", "design": {"dopant": "Ga", "codopant": "Ba", "share": 50}, "added_cations_1e14_per_cm2": {"Ba": 3.63, "Ga": 3.63}, "method": "Learned potentials made this structure. NEP89 quenched the two films, and PET-MAD relaxed them, and then, with every mass set to 25 u, melted the middle of the stack at 5000 K, held it at 3200 K for 4.5 ps, cooled it to 1400 K in 9 ps and then to 100 K, and relaxed it. r²SCAN at 500 eV (PAW, Γ point, dipole correction) then relaxed it for up to 12 steps, towards 0.12 eV/Å. Atoms tagged 0 stayed where the potentials put them, and those tagged 2 moved as one body. The undoped stacks' and crystalline oxides' values were calculated beforehand in the DFT code, with the same PAW files. A threshold shift is the vacuum step of a blank, which is the same stack with a layer of HfO₂, less this stack's.", "check_against_measurements": "This method missed its check: for six elements, differences between mean shifts were 0.32 V off, where 0.25 was allowed and predicting no change gives 0.44. That supports a large change's direction, and not its size. The other quantities are unchecked. No measured shift was compared for Ba. No measured shift was compared for Ga.", "limits": "There is no silicon channel, gate metal or fixed charge, and the layer was put at the interface by hand. The potentials have no explicit long-range electrostatics. PET-MAD's energies favour large dipoles more than r²SCAN's do, so it probably exaggerates differences between layers. The slab's free faces can set its gap. The melt's height is fixed by an assumed volume for each oxide, which the added thickness mostly repeats.", "note": "This is one small glass. Its step scatters from glass to glass by 0.6 to 1.2 V, depending on the layer, so only the mean of many is a prediction. A state's shares are as the DFT code divides it among the atoms, and another division would give other shares.", "zero_of_the_shifts": "The blank only adds HfO₂ to HfO₂, which should shift nothing, yet its vacuum step lies 0.26 ± 0.05 V from that of the stack with no layer, for an unknown cause. So the zero of these shifts is unsure by about that much, and those from the blank were mostly more negative than the measured ones.", "threshold_shift_of_all_cells_V": {"mean": -0.695, "standard_error": 0.082, "cells": 128, "mean_from_the_stack_with_no_layer": -0.43}, "r2SCAN": {"vacuum_step_hafnia_less_silica_eV": -0.29, "slab_gap_eV": 4.155, "highest_filled_state_shares": {"Si": 0.0, "O": 0.95, "Hf": 0.04, "Ba": 0.0, "Ga": 0.0}, "lowest_empty_state_shares": {"Si": 0.11, "O": 0.65, "Hf": 0.06, "Ba": 0.07, "Ga": 0.12}, "threshold_shift_V": -1.19, "largest_force_left_eV_per_angstrom": 0.108, "dopants": {"Ba": {"effective_coordination_number": 6.43, "oxygen_bond_angstrom": 2.794, "share_of_its_oxygens_on_Si": 0.52, "share_of_its_oxygens_on_Hf": 0.72}, "Ga": {"effective_coordination_number": 3.96, "oxygen_bond_angstrom": 1.834, "share_of_its_oxygens_on_Si": 0.79, "share_of_its_oxygens_on_Hf": 0.29}}, "Si_O_Si_bridges": 40, "oxygens_on_one_Si": 16, "O_O_bonds": 0}, "structure_from_the_learned_potentials": {"cell_angstrom": [10.5, 10.5, 29.0], "elements": "Si O Si O O O O O O Si O O Si O O O Si O O O Si O O O Si O O O O O Si O Si Si Si Si Si Si O O O O O Si Si O O O Si O O Si O Si Si O O Si O Si O O O O Si O O O O O Si O O Hf O O O O O O O O Hf Hf O Hf O O Hf O O O O O O O O O Hf Hf Hf Hf Hf Hf Hf O Hf O O O O O Hf Hf Hf Hf O O O Hf O O O Hf O O O Hf O O O O O Hf Hf O O O O Hf O Hf O O Ba Ga O Ba O O Ga O Ba O Ba O O O Ga Ga O O", "tags": "001010011000010001111111000001010000111000110110110101100110010001101110211221221112112121212112221212111221111211212211222211222212122112121221111111111111111111", "positions_angstrom": [[4.132, 8.754, 5.864], [2.688, 8.373, 5.162], [7.891, 0.091, 12.988], [7.721, 10.191, 6.225], [8.232, 9.34, 11.907], [3.812, 10.216, 6.472], [1.936, 1.716, 5.982], [4.836, 1.778, 10.089], [3.554, 10.076, 10.139], [5.612, 3.394, 6.576], [0.353, 2.418, 8.072], [10.269, 0.332, 6.578], [8.254, 7.881, 8.399], [9.474, 2.744, 10.267], [8.756, 3.938, 7.834], [3.432, 5.638, 8.282], [9.342, 2.672, 8.665], [2.167, 1.648, 10.805], [1.398, 7.462, 12.456], [7.022, 3.191, 10.43], [1.615, 6.08, 11.575], [4.679, 4.26, 10.588], [8.532, 4.041, 12.461], [1.41, 6.45, 9.99], [0.407, 1.832, 6.534], [3.043, 1.366, 8.251], [9.001, 9.326, 8.382], [4.945, 4.82, 6.152], [0.233, 7.231, 5.483], [9.136, 0.133, 14.064], [9.237, 6.753, 5.922], [3.655, 7.663, 9.773], [8.638, 3.799, 6.207], [2.546, 6.866, 8.907], [3.883, 5.871, 6.727], [1.753, 7.31, 6.009], [1.298, 7.387, 14.131], [8.339, 3.982, 15.514], [5.979, 8.778, 10.569], [9.83, 2.774, 5.706], [2.514, 5.866, 5.832], [5.71, 3.415, 8.18], [0.566, 4.993, 12.047], [2.198, 1.96, 12.458], [7.04, 8.724, 6.006], [7.779, 5.315, 14.731], [2.678, 0.526, 13.057], [8.46, 1.379, 8.187], [5.567, 3.191, 9.78], [8.046, 1.43, 12.087], [4.424, 7.41, 6.752], [7.32, 8.106, 11.224], [5.634, 8.903, 5.202], [4.124, 4.438, 12.112], [8.28, 2.897, 11.393], [9.16, 6.843, 7.545], [8.917, 5.226, 5.494], [3.388, 1.135, 9.811], [8.136, 7.488, 9.947], [3.354, 1.25, 6.683], [6.888, 8.104, 7.527], [10.384, 6.574, 14.36], [7.098, 3.296, 5.91], [4.581, 2.198, 6.171], [8.854, 0.055, 7.337], [3.244, 3.163, 12.654], [4.073, 8.649, 12.276], [1.863, 7.658, 7.629], [7.158, 6.967, 12.307], [3.121, 5.684, 11.934], [4.348, 8.775, 10.709], [8.114, 7.74, 5.259], [9.093, 1.505, 23.784], [6.601, 8.391, 18.742], [7.895, 4.903, 20.033], [6.284, 1.502, 23.834], [9.094, 5.007, 23.781], [10.398, 8.466, 19.952], [1.354, 3.254, 22.022], [3.85, 8.503, 23.785], [5.023, 8.786, 19.872], [0.097, 7.089, 17.788], [1.284, 8.542, 18.507], [10.388, 10.252, 23.41], [8.096, 4.148, 17.114], [3.785, 3.066, 19.521], [3.844, 1.51, 23.78], [2.545, 10.189, 18.089], [7.722, 1.504, 22.311], [2.624, 1.478, 20.268], [3.886, 6.753, 21.825], [0.997, 8.955, 14.462], [9.1, 8.505, 23.784], [7.796, 9.995, 18.142], [5.414, 3.698, 18.568], [3.842, 5.007, 23.785], [6.283, 5.003, 23.835], [3.879, 3.26, 21.825], [9.22, 3.25, 19.788], [5.138, 6.754, 23.411], [4.306, 7.446, 16.162], [2.473, 5.005, 22.309], [1.174, 1.316, 17.799], [9.38, 6.659, 19.552], [3.836, 6.856, 19.734], [6.604, 3.254, 22.021], [10.391, 6.754, 23.406], [10.378, 4.866, 19.392], [4.911, 1.257, 19.07], [8.021, 1.545, 20.154], [10.262, 2.34, 16.821], [9.13, 3.253, 21.827], [6.566, 5.171, 18.055], [10.119, 1.846, 14.87], [7.721, 5.004, 22.31], [3.769, 10.348, 19.714], [9.133, 10.252, 21.827], [1.035, 5.004, 23.832], [7.95, 6.908, 18.086], [9.175, 10.293, 19.604], [1.034, 1.503, 23.838], [6.291, 8.505, 23.836], [6.608, 10.253, 22.019], [5.134, 3.254, 23.408], [7.96, 8.52, 20.254], [5.579, 8.71, 17.056], [6.609, 6.755, 22.024], [5.141, 10.252, 23.409], [1.358, 10.254, 22.022], [3.884, 10.251, 21.828], [1.358, 0.922, 15.66], [9.134, 6.755, 21.824], [10.438, 1.612, 19.432], [2.477, 8.505, 22.311], [2.47, 1.504, 22.311], [2.503, 2.86, 17.993], [3.037, 5.009, 20.041], [1.36, 6.756, 22.017], [5.694, 6.504, 19.282], [10.384, 3.253, 23.411], [5.593, 7.456, 14.492], [7.726, 8.504, 22.312], [1.041, 8.502, 23.834], [2.531, 8.455, 20.188], [6.296, 1.211, 16.967], [5.083, 9.071, 13.711], [9.95, 4.006, 14.933], [0.475, 9.857, 11.72], [5.271, 4.7, 13.181], [0.702, 2.12, 13.099], [6.402, 6.0, 13.672], [6.484, 10.273, 13.707], [8.99, 8.309, 15.977], [3.907, 9.43, 15.115], [1.263, 4.96, 17.004], [5.334, 5.83, 16.636], [8.024, 2.438, 15.125], [2.988, 7.246, 17.874], [2.346, 10.243, 14.698], [9.802, 5.041, 13.346], [10.475, 10.003, 17.896], [2.516, 6.825, 15.027]]}, "structure_after_r2SCAN": {"cell_angstrom": [10.5, 10.5, 29.0], "elements": "Si O Si O O O O O O Si O O Si O O O Si O O O Si O O O Si O O O O O Si O Si Si Si Si Si Si O O O O O Si Si O O O Si O O Si O Si Si O O Si O Si O O O O Si O O O O O Si O O Hf O O O O O O O O Hf Hf O Hf O O Hf O O O O O O O O O Hf Hf Hf Hf Hf Hf Hf O Hf O O O O O Hf Hf Hf Hf O O O Hf O O O Hf O O O Hf O O O O O Hf Hf O O O O Hf O Hf O O Ba Ga O Ba O O Ga O Ba O Ba O O O Ga Ga O O", "tags": "001010011000010001111111000001010000111000110110110101100110010001101110211221221112112121212112221212111221111211212211222211222212122112121221111111111111111111", "positions_angstrom": [[4.132, 8.754, 5.864], [2.688, 8.373, 5.162], [7.761, 0.166, 12.885], [7.721, 10.191, 6.225], [8.145, 9.424, 11.811], [3.812, 10.216, 6.472], [1.936, 1.716, 5.982], [4.858, 1.76, 10.085], [3.5, 10.101, 10.098], [5.612, 3.394, 6.576], [0.353, 2.418, 8.072], [10.269, 0.332, 6.578], [8.254, 7.881, 8.399], [9.389, 2.765, 10.266], [8.756, 3.938, 7.834], [3.432, 5.638, 8.282], [9.342, 2.672, 8.665], [2.15, 1.746, 10.738], [1.209, 7.518, 12.25], [6.928, 3.373, 10.42], [1.547, 6.096, 11.494], [4.475, 4.225, 10.496], [8.425, 4.126, 12.418], [1.373, 6.389, 9.901], [0.407, 1.832, 6.534], [3.043, 1.366, 8.251], [9.001, 9.326, 8.382], [4.945, 4.82, 6.152], [0.233, 7.231, 5.483], [9.014, 0.216, 13.928], [9.237, 6.753, 5.922], [3.63, 7.685, 9.741], [8.638, 3.799, 6.207], [2.546, 6.866, 8.907], [3.883, 5.871, 6.727], [1.753, 7.31, 6.009], [1.026, 7.476, 13.912], [8.169, 3.977, 15.458], [5.914, 8.767, 10.564], [9.83, 2.774, 5.706], [2.514, 5.866, 5.832], [5.71, 3.415, 8.18], [0.556, 4.968, 11.995], [2.078, 2.055, 12.393], [7.04, 8.724, 6.006], [7.463, 5.32, 14.867], [2.546, 0.62, 12.98], [8.46, 1.379, 8.187], [5.492, 3.22, 9.767], [7.84, 1.518, 12.0], [4.424, 7.41, 6.752], [7.275, 8.132, 11.212], [5.634, 8.903, 5.202], [4.011, 4.481, 12.038], [8.166, 2.978, 11.356], [9.16, 6.843, 7.545], [8.917, 5.226, 5.494], [3.383, 1.168, 9.811], [8.092, 7.493, 9.941], [3.354, 1.25, 6.683], [6.888, 8.104, 7.527], [10.094, 6.695, 14.096], [7.098, 3.296, 5.91], [4.581, 2.198, 6.171], [8.854, 0.055, 7.337], [3.112, 3.259, 12.651], [3.928, 8.68, 12.215], [1.863, 7.658, 7.629], [7.185, 7.018, 12.335], [3.065, 5.776, 11.89], [4.285, 8.806, 10.68], [8.114, 7.74, 5.259], [8.644, 1.496, 23.351], [6.236, 8.354, 18.389], [7.496, 4.944, 19.652], [5.835, 1.493, 23.401], [8.645, 4.998, 23.349], [10.02, 8.462, 19.578], [0.905, 3.245, 21.59], [3.4, 8.494, 23.352], [4.654, 8.728, 19.531], [-0.289, 7.092, 17.415], [0.88, 8.549, 18.123], [9.939, 10.243, 22.978], [7.863, 3.972, 17.088], [3.504, 3.046, 19.168], [3.395, 1.501, 23.347], [2.229, 10.151, 17.691], [7.272, 1.495, 21.878], [2.17, 1.439, 19.761], [3.436, 6.744, 21.392], [0.776, 9.042, 14.244], [8.651, 8.496, 23.352], [7.463, 9.933, 17.732], [5.14, 3.644, 18.208], [3.392, 4.998, 23.353], [5.834, 4.994, 23.403], [3.43, 3.252, 21.392], [8.783, 3.266, 19.255], [4.689, 6.745, 22.978], [3.96, 7.418, 15.87], [2.024, 4.996, 21.876], [0.941, 1.35, 17.715], [8.995, 6.647, 19.184], [3.457, 6.846, 19.34], [6.155, 3.245, 21.589], [9.942, 6.745, 22.974], [10.007, 4.875, 19.064], [4.595, 1.239, 18.843], [7.574, 1.552, 19.652], [10.054, 2.441, 16.713], [8.681, 3.244, 21.395], [6.202, 5.179, 17.666], [9.971, 1.911, 14.763], [7.272, 4.995, 21.878], [3.427, 10.293, 19.32], [8.684, 10.243, 21.394], [0.585, 4.996, 23.4], [7.565, 6.88, 17.688], [8.801, 10.31, 19.223], [0.585, 1.494, 23.405], [5.841, 8.496, 23.404], [6.158, 10.244, 21.586], [4.684, 3.245, 22.976], [7.591, 8.508, 19.854], [5.204, 8.687, 16.757], [6.16, 6.746, 21.592], [4.692, 10.243, 22.976], [0.908, 10.245, 21.59], [3.435, 10.242, 21.395], [1.148, 1.005, 15.514], [8.685, 6.746, 21.392], [10.043, 1.609, 19.214], [2.027, 8.496, 21.878], [2.021, 1.496, 21.879], [2.31, 2.865, 17.603], [2.664, 4.993, 19.585], [0.911, 6.747, 21.584], [5.31, 6.462, 18.889], [9.935, 3.244, 22.978], [5.432, 7.495, 14.33], [7.277, 8.495, 21.879], [0.592, 8.494, 23.401], [2.138, 8.445, 19.777], [6.076, 1.377, 16.824], [4.936, 9.143, 13.631], [9.761, 4.103, 14.854], [0.38, 9.967, 11.59], [5.242, 4.703, 13.01], [0.558, 2.211, 12.971], [6.277, 6.026, 13.612], [6.369, 10.299, 13.609], [8.56, 8.342, 15.65], [3.647, 9.423, 14.92], [1.08, 4.976, 16.819], [4.892, 5.722, 16.27], [7.875, 2.469, 14.964], [2.608, 7.246, 17.504], [2.127, 10.308, 14.592], [9.743, 5.073, 13.226], [10.151, 10.081, 17.582], [2.227, 6.83, 14.747]]}, "run_times": ["melt and quench of 2 cells with the learned potential PET-MAD, 64 runs (162 atoms): 2,363 to 5,085 s each on 4 vCPUs (AMD EPYC, Intel Xeon).", "r²SCAN relaxation, 128 runs (162 atoms): 105 to 721 s each on 16 vCPUs (AMD EPYC, Intel Xeon).", "HSE06 single point, 4 runs (162 atoms): 420 to 1,134 s each on 16 vCPUs (AMD EPYC, Intel Xeon)."]}